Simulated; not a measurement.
{"formula": "Li3N", "space_group": "P6/mmm", "property": "how the gap and the moments change with volume and pressure", "method": {"name": "a calculation under pressure, starting from the crystal as relaxed in r²SCAN+D4", "program": "our DFT code", "run_in": "r²SCAN+D4", "as_run": ["Our DFT code calculated the response to pressure, in r²SCAN+D4."], "in_general": "The crystal is held at 2% less and more volume, or 1% if its gap is narrow, with its shape and atoms relaxed, in the ground state's own method and magnetic order. The gap is that method's own, and not a hybrid's. No slope counts where the two sides differ widely, as when another band edge or spin state takes over. Our DFT code or VASP gives each cell's forces, stress, moments and levels. Our DFT code relaxes the atoms, and our own scripts do so for VASP, whose stress they correct for its cutoff. They also choose the cells and take differences."}, "notes": ["Our DFT code calculated the response to pressure, in r²SCAN+D4."], "values": {"gap's_slope_with_the_logarithm_of_the_volume_in_eV": -2.89, "gap's_slope_with_pressure_in_meV_per_GPa": 50.7, "least_direct_gap's_slope_with_the_logarithm_of_the_volume_in_eV": -3.14, "growth_of_the_moments_for_1%_more_volume_in_%": null, "bulk_modulus_under_hydrostatic_pressure_in_GPa": 57}, "structure": {"cell": {"a": 3.601, "c": 3.845}, "sites": [["Li", "1a", 0, 0, 0], ["Li", "2d", "1/3", "2/3", 0.5], ["N", "1b", 0, 0, 0.5]], "relaxed_in": "r²SCAN+D4", "starting_structure": "a measured one from the Crystallography Open Database"}, "notes_on_the_results": {"notes": ["Under pressure: with 2% less and more volume (steps of 0.02 in ln V), and the shape and atoms relaxed, the pressure changes by +1.18 and −1.10 GPa, which is a bulk modulus of 57.0 GPa. Each 1% of volume changes a by 0.33% and c by 0.34%.", "The r²SCAN+D4 gap changes by +58 meV when squeezed and by −57 meV when stretched, so dE/d ln V is −2.89 eV and dE/dP is 50.7 meV per GPa.", "The least direct gap changes by +63 meV when squeezed and by −62 meV when stretched, so its dE/d ln V is −3.14 eV and its dE/dP is 55.1 meV per GPa."]}, "run_times": {"this_calculation": ["Our DFT code, r²SCAN+D4 relaxation in a fixed cell, 5 runs (4 atoms, 10×10×10 k-mesh, 1 step): 2 to 4 s each on 4 vCPUs (AMD EPYC), summing to 13 s.", "Our DFT code, r²SCAN+D4 single point with band energies, 3 runs (4 atoms, 294 k-points, bands at 58 k-points): 1 s each on 4 vCPUs (AMD EPYC), summing to 3 s.", "Together these used 64 vCPU-seconds."]}}